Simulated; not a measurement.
{"formula": "Ca2SiS4", "space_group": "Pnma", "property": "point defect", "of": {"defect": "N on S's site", "site": ["S", "4c", 0.0532, 0.25, 0.7223]}, "method": {"name": "r²SCAN supercell at one k-point, searched from several starting structures in PBEsol, corrected for its size, and set against HSE06's band edges", "program": "VASP 6.6.1, with our DFT code for the band edges and the permittivity, and pydefect 0.10.1 for the correction", "known_error": "Twenty-four acceptors' levels were 0.26 eV from measured ones on average, and mostly too deep; formation energies were 0.5 eV off for Schottky and Frenkel pairs, nearly all in halides, and a like calculation of neutral oxygen vacancies was 0.8 eV off."}, "notes": ["N₂ is taken as no richer than at 1000 K and 1 bar, and all else is at 0 K.", "The remaining notes are on the crystal's structure and ground state.", "The gap in r²SCAN is typically 20 to 30% too narrow, by our tests."], "caution": "Some of these results are doubtful; see the notes after them.", "values": {"host_band_gap_eV": 4.25, "stable_charges": [2, 1, 0, -1], "transition_levels": [{"charges": "+2/+1", "above_valence_band_eV": 0.35, "below_conduction_band_eV": 3.9}, {"charges": "+1/0", "above_valence_band_eV": 0.41, "below_conduction_band_eV": 3.84}, {"charges": "0/-1", "above_valence_band_eV": 1.09, "below_conduction_band_eV": 3.17}], "formation_energy_with_fermi_level_at_valence_band_top_eV": {"+2": 2.52, "+1": 2.86, "0": 3.27, "-1": 4.36}, "formation_energy_with_fermi_level_in_mid_gap_eV": 2.23, "growth_for_these_energies": {"favours_the_defect": "most", "chemical_potentials_from_elements_at_0_K_eV": {"N": -1.03, "S": -0.47}, "in_equilibrium_with": ["N₂ gas at 1000 K and 1 bar", "solid CaS from the Materials Project", "solid Si₃N₄ from the Materials Project"]}, "unpaired_electrons": {"+2": 1, "+1": 0, "0": 1, "-1": 0}, "capture_of_a_carrier": {"charge_before": 0, "captures": "electron", "zero_phonon_line_eV": 3.16, "relaxation_energy_eV": 0.85, "mean_phonon_energy_meV": 44, "huang_rhys_factor": 19.4, "classical_barrier_to_nonradiative_capture_eV": 1.59, "emission_peak_if_radiative_eV": 2.32, "emission_width_at_300_K_eV": 0.55}}, "structure": {"cell": {"a": 13.585, "b": 8.19, "c": 6.218}, "sites": [["Ca", "4a", 0, 0, 0], ["Ca", "4c", 0.227, 0.25, 0.4828], ["Si", "4c", 0.4067, 0.25, 0.9055], ["S", "4c", 0.0532, 0.25, 0.7223], ["S", "4c", 0.4074, 0.25, 0.2455], ["S", "8d", 0.167, 0.5438, 0.2688]], "relaxed_in": "r²SCAN", "starting_structure": "a calculated one from the Materials Project"}, "ground_state": {"method": "r²SCAN", "program": "our DFT code", "energy_above_hull_meV_per_atom": 0, "magnetic_order": "none"}, "notes_on_the_results": {"notes": ["Charges from +3 to −1 were calculated, in a supercell of 56 atoms whose images lie 10.3 Å apart. There, at one mean-value k-point, away from Γ, VASP relaxed 20 defect structures with PBEsol, and then, with r²SCAN, the best at each charge that the defect held. A relaxation stops, often at its first step in the second functional, once it is predicted to gain under 4 meV more in the first or 8 meV in the second, and that gain is counted. One that runs out of steps may have up to 50 meV left. The size correction (after Kumagai and Oba) uses a static permittivity of 7.5 to 8.0 by axis. Of three sites it is on the one that is lowest at a charge of −1, by 0.31 and 0.38 eV in PBEsol. Its other charges were started only there, and on another site its levels may differ.", "Aligned by the mean electrostatic potential, HSE06's valence-band top lies 0.44 eV below r²SCAN's, and its conduction-band bottom 0.26 eV above r²SCAN's, whose gap is 3.55 eV with the supercell's settings. Unless it is said below, a deep level stays put while those edges move, so its depth changes by that edge's shift.", "At a charge of −1, it has 1 Si at 1.69 Å and 3 Ca at 2.31 to 2.38 Å, where S had 1 Si at 2.14 Å and 3 Ca at 2.78 Å, and one Ca atom has moved 0.7 Å towards the defect's site. At a charge of 0, with one unpaired electron and 74% of the atoms' spin on one N, it has 1 Si at 1.73 Å and 3 Ca at 2.54 Å, where S had 1 Si at 2.14 Å and 3 Ca at 2.78 Å, and lies 0.3 Å off the site. At a charge of +1, it has 1 Si at 1.71 Å, 1 S at 1.90 Å and 2 Ca at 2.33 to 2.79 Å, where S had 1 Si at 2.14 Å and 3 Ca at 2.78 Å (of which 1 Ca is now 4.02 Å away), and lies 1.2 Å off the site. At a charge of +2, with one unpaired electron and 85% of the atoms' spin on one N and one S, it has 1 S at 1.73 Å, 1 Si at 1.74 Å and 1 Ca at 2.38 Å, where S had 1 Si at 2.14 Å and 3 Ca at 2.78 Å (of which 2 Ca are now 3.60 to 4.38 Å away), and lies 1.6 Å off the site.", "At a charge of 0 the defect can capture an electron from the conduction-band bottom, which frees 3.16 eV. The atoms then move, by 2.6 amu^½ Å in mass-weighted distance, and give 0.85 eV to phonons, so the emission peaks at 2.32 eV. Of that relaxation, 0.20 eV is the correction for the cell's size, mostly for the ions' polarisation beyond it. The motion and its forces are only those within the cell. By the forces that set off that motion, the phonons' mean energy is 44 meV, and so the Huang–Rhys factor is 19. That makes the band 0.45 eV wide at half its height in the cold, and 0.55 eV at 300 K. The two states' parabolas cross 1.6 eV up, which is the classical barrier to capture without light. Any error in HSE06's gap passes into these energies. Stiff modes rule the phonons' mean energy, so the Huang–Rhys factor is a lower bound. In our tests in GaN, this method's emission peaks were 0.15 to 0.9 eV too low.", "With the Fermi level at the valence-band top, the formation energy is 3.85 eV at a charge of +3. By these runs that charge is never stable, and in a larger cell the defect may not keep it.", "The level (+2/+1) lies inside r²SCAN's own valence band, and would leave the gap if it moved with that edge to HSE06's. The level (+1/0) lies inside r²SCAN's own valence band, and would leave the gap if it moved with that edge to HSE06's. By this method, the last hole at a charge of +2 is bound hardly more deeply, if at all, than one that traps itself in the perfect crystal, which gains 0.21 eV with its self-interaction avoided. So it may belong or pass to the host, and that charge may not be stable. The charge +1 is stable by only 0.03 eV, which is within this method's error, so it may not be stable at all. Only the nearest neighbours are listed, so longer bonds may be left out. HSE06 often makes so wide a gap too narrow, by a few tenths of an eV or, in the widest, by over 2 eV, so levels may lie further from one edge or both than is given, and one just inside the true gap may be missed. The edges' error also passes into the formation energies of charged states, and of those with a shallow or localised carrier.", "The remaining notes are on the crystal's structure and ground state.", "Learned potentials relaxed some other structures of this formula and put them higher, and DFT didn't calculate them, so one may still be lower."]}, "run_times": {"this_property": ["Our DFT code, r²SCAN single point (28 atoms, 18 k-points): 15 s on 4 vCPUs (Intel Xeon 6975P-C).", "Our DFT code, HSE06 single point with band energies (28 atoms, 8 k-points, bands at 1 k-point): 2.2 min on 16 vCPUs (AMD EPYC).", "Our DFT code, r²SCAN single point with band energies (28 atoms, 32 k-points, bands at 4 k-points): 11 s on 16 vCPUs (AMD EPYC).", "Our DFT code, r²SCAN DFPT Γ-point phonons, permittivity and Born charges with their ground state (28 atoms, 18 k-points, further k-points of its own for the field's response): 91 s on 16 vCPUs (AMD EPYC).", "pydefect, finite-size charge corrections, 23 runs: 2 to 3 s each on 4 vCPUs (AMD EPYC), summing to 54 s.", "Its runs, timed or not, include those on the perfect crystal, and any on an element, but not those behind its hull of competing phases."]}}